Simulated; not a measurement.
{"formula": "Cs3Nb2AsSe11", "space_group": "Cc", "property": "relaxed structure and ground state", "method": {"name": "vdW-DF2", "program": "VASP 6.6.1", "in_general": "The crystal is relaxed with density functional theory in VASP, a plane-wave PAW code, using vdW-DF2, a nonlocal van der Waals functional, with spin. DFT starts from a learned potential's guess (PET-MAD or PET-OMat) where that lies near the starting structure, and from the starting structure too where the guess goes far. A few collinear magnetic orders are tried wherever a moment survives, and the relaxation keeps the starting symmetry unless such an order lowers it. All this is at 0 K, for perfectly ordered crystals, without zero-point energy, spin–orbit coupling or a Hubbard U. VASP gives the energies, forces and stresses, and our own optimiser moves the atoms and the cell, with the stress corrected for the finite cutoff."}, "structure": {"cell": {"a": 16.008, "b": 14.315, "c": 10.603, "beta": 98.67}, "sites": [["Cs", "4a", 0, 0.0692, 0], ["Cs", "4a", 0.1124, 0.4183, 0.7591], ["Cs", "4a", 0.2496, 0.0767, 0.6725], ["Nb", "4a", 0.197, 0.2312, 0.2749], ["Nb", "4a", 0.3823, 0.2977, 0.0895], ["As", "4a", 0.4638, 0.1599, 0.8302], ["Se", "4a", 0.0267, 0.1674, 0.6724], ["Se", "4a", 0.0914, 0.3066, 0.0841], ["Se", "4a", 0.1156, 0.3428, 0.427], ["Se", "4a", 0.1315, 0.0893, 0.331], ["Se", "4a", 0.2056, 0.2074, 0.0223], ["Se", "4a", 0.2992, 0.4562, 0.0244], ["Se", "4a", 0.3032, 0.4043, 0.244], ["Se", "4a", 0.3202, 0.259, 0.4748], ["Se", "4a", 0.363, 0.1712, 0.2951], ["Se", "4a", 0.3949, 0.109, 0.0196], ["Se", "4a", 0.3977, 0.3159, 0.8375]], "relaxed_in": "vdW-DF2", "starting_structure": "a measured one from the Crystallography Open Database", "before_relaxation": {"space_group": "Cc", "cell": {"a": 15.254, "b": 13.748, "c": 10.187, "beta": 98.37}, "sites": [["Cs", "4a", 0, 0.0683, 0], ["Cs", "4a", 0.1088, 0.4239, 0.7581], ["Cs", "4a", 0.2521, 0.0761, 0.6726], ["Nb", "4a", 0.1986, 0.2302, 0.2736], ["Nb", "4a", 0.3805, 0.2973, 0.0875], ["As", "4a", 0.4662, 0.1649, 0.8272], ["Se", "4a", 0.0277, 0.1669, 0.6697], ["Se", "4a", 0.0895, 0.3078, 0.084], ["Se", "4a", 0.1156, 0.336, 0.4323], ["Se", "4a", 0.1316, 0.0873, 0.3293], ["Se", "4a", 0.2045, 0.2109, 0.0186], ["Se", "4a", 0.2949, 0.4583, 0.0279], ["Se", "4a", 0.3017, 0.4036, 0.2461], ["Se", "4a", 0.3247, 0.2558, 0.4738], ["Se", "4a", 0.3655, 0.17, 0.2918], ["Se", "4a", 0.3957, 0.1104, 0.0126], ["Se", "4a", 0.3973, 0.3198, 0.8341]]}}, "values": {"volume_Å3_per_atom": 35.32, "density_g_per_cm3": 4.23, "formation_energy_eV_per_atom": -0.801, "band_gap_eV": 1.07, "least_direct_gap_eV": 1.15, "magnetic_order": "none"}, "measured": ["Measured at an unlisted temperature: a = 15.254 Å, b = 13.748 Å, c = 10.187 Å and β = 98.37° (Do and Kanatzidis, Journal of Alloys and Compounds 381, 41, 2004; COD 1536475). The relaxed volume is 13.6% larger. In the measured cell, the relaxed fractional coordinates put every atom within 0.12 Å of its measured place."], "notes_on_the_results": {"notes": ["Relaxed Cs₃Nb₂AsSe₁₁: space group Cc, 34 atoms in the primitive cell, 35.32 Å³ per atom, 4.23 g/cm³", "Neighbours: Cs1 has 11 Se at 3.64 to 4.47 Å and 2 Nb at 4.48 and 4.59 Å [1 more Se at 4.68 Å]. Cs2 has 10 Se at 3.69 to 4.34 Å and 1 As at 4.33 Å [1 more Se at 4.54 Å]. Cs3 has 10 Se at 3.61 to 4.39 Å and 1 As at 3.77 Å [2 more Se at 4.83 to 4.92 Å]. Nb1 has 7 Se at 2.40 to 3.05 Å [distorted NbSe₇ pentagonal bipyramid]. Nb2 has 7 Se at 2.40 to 3.09 Å [distorted NbSe₇ pentagonal bipyramid]. As has 3 Se (1 at 2.48, 1 at 2.49 and 1 at 2.54 Å) and 2 Cs at 3.77 and 4.33 Å. Se1 and Se4 have 1 Nb at 2.40 Å and 4 Cs at 3.61 to 3.91 Å. Se2 has 1 Se at 2.48 Å, 1 Nb at 2.66 Å (Se–Se–Nb 64°) and 3 Cs (1 at 3.76, 1 at 3.86 and 1 at 4.34 Å). Se3 has 1 As at 2.49 Å, 1 Nb at 2.74 Å (As–Se–Nb 106°) and 2 Cs at 3.69 and 3.85 Å. Se5 has 1 Se at 2.48 Å, 2 Nb at 2.72 and 3.09 Å and 4 Cs at 3.82 to 4.39 Å. Se6 and Se8 have 1 Se at 2.44 to 2.46 Å, 1 Nb at 2.67 to 2.70 Å (Se–Se–Nb 63 to 65°) and 2 Cs at 3.63 to 3.82 Å. Se7 has 1 Se at 2.44 Å, 2 Nb at 2.69 and 3.05 Å and 2 Cs at 3.85 and 3.99 Å. Se9 has 1 Se at 2.46 Å, 2 Nb at 2.77 and 2.89 Å and 2 Cs at 4.11 and 4.27 Å. Se10 and Se11 have 1 As at 2.48 to 2.54 Å, 1 Nb at 2.73 to 2.82 Å (As–Se–Nb 89 to 93°) and 3 Cs at 4.01 to 4.47 Å. The shortest Nb–Nb distance is 3.92 Å.", "Formation energy: −0.801 eV per atom, from bcc Cs (space group Im-3m), bcc Nb (space group Im-3m), grey As (space group R-3m) and trigonal Se (space group P3_121).", "Magnetism: no moments survive from a start with parallel spins.", "Band gap (vdW-DF2): 1.07 eV, indirect, from Γ to a point near k = (0.91, 0.08, −0.49). The least direct gap is 1.15 eV, at a point near k = (0.75, 0.08, −0.5). Here k is in the reciprocal axes of the conventional cell."]}, "run_times": {"this_calculation": ["The learned potential PET-MAD, first guess at the structure, which DFT may not use (34 atoms): 17 s on 4 vCPUs (AMD EPYC).", "VASP, vdW-DF2 single point (34 atoms, 4 k-points, spin-polarised, light settings): 5.0 min on 32 vCPUs (Intel Xeon).", "The learned potential PET-OMat, finite-difference Hessian to precondition DFT's relaxation, 2 runs (34 atoms): 15 to 17 s each on 4 vCPUs (AMD EPYC).", "VASP, vdW-DF2 relaxation, 2 runs (34 atoms): 23 min (4 k-points, 7 steps) and 26 min (24 k-points, 4 steps) on 32 vCPUs (Intel Xeon).", "VASP, vdW-DF2 single point with band energies (34 atoms, 12 k-points, bands at 95 k-points): 26 min on 32 vCPUs (AMD EPYC).", "Together these used 43 vCPU-hours."]}}